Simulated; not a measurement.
{"formula": "Sc2Co3Ir", "space_group": "R-3m", "property": "surface energy and work function", "of": {"face": "(0 1 -1 2)", "terminations": ["2 Co, with Sc at 0.93 Å beneath it as cut", "Sc, with CoIr at 0.83 Å beneath it as cut"]}, "method": {"name": "r²SCAN on a slab", "program": "dft", "known_error": "In our r²SCAN tests on four faces of Fe and Ni, work functions were 0.25 to 1.0 eV too low, and Fe's mean surface energy matched measurement; other magnets' are untested."}, "notes": ["The slab was started in the crystal's magnetic order, and no other was tried at the face.", "The surface stress is rough: in our test on one face of a metal, it went from 0.8 to 1.9 N/m with the mesh and the thickness.", "The moments are sizes, for each element's outermost atoms, however deep those lie. Each is within a sphere whose radius is about 0.4 of its atom's shortest bond, so a change in that bond at the face changes the value by that alone.", "The slab's two sides differ, so its energy and stress are their means, and any pair of numbers is in the order of the terminations.", "The slab is bare and stoichiometric. A learned potential (PET-OMat) chose its cut and starting positions, from which r²SCAN relaxed it, with its middle held. A reconstruction may have been missed, and no other thickness was tried.", "The values leave out spin–orbit coupling.", "The remaining notes are on the crystal's structure and ground state.", "r²SCAN puts the magnetic metals Cr, Fe and Co too low in energy beside many of their compounds, so one that has been made can seem unstable, most of all where that element is among its competing phases.", "r²SCAN can give a metal moments that are too large, or that the real one lacks, and can choose the wrong order."], "values": {"mean_surface_energy_J_per_m2": 2.13, "work_function_eV": [4.06, 3.33], "mean_tensile_surface_stress_averaged_over_directions_N_per_m": 1.9, "outer_atoms_move_out_from_slab_middle_A": [{"Co": -0.18}, {"Sc": -0.05}], "moment_within_spheres_of_topmost_atoms_μB": [{"Co": 1.84}, {"Co": 1.88}], "their_moment_within_spheres_in_the_crystal_μB": [{"Co": 1.74}, {"Co": 1.74}]}, "structure": {"cell": {"a": 4.797, "c": 13.105}, "sites": [["Sc", "6c", 0, 0, 0.382], ["Co", "9d", 0.5, 0, 0.5], ["Ir", "3a", 0, 0, 0]], "relaxed_in": "r²SCAN", "starting_structure": "a calculated one from the Alexandria database", "slab": {"atoms": 18, "thickness_A": 10.5, "surface_cell": {"a": 4.8, "b": 5.17, "gamma": 90.0}}}, "ground_state": {"method": "r²SCAN", "program": "dft", "energy_above_hull_meV_per_atom": 18, "magnetic_order": "ferromagnetic"}, "notes_on_the_results": {"notes": ["The cut breaks 32.2 Sc–Co (2.85 to 3.14 Å), 8.1 Co–Co (2.40 Å), 8.1 Co–Ir (2.59 Å), 8.1 Sc–Ir (2.84 Å) and 8.1 Sc–Sc (3.05 Å) bonds per nm², for the two new faces together.", "Another cut of this face gives 2.1 J/m²."]}, "run_times": {"this_property": ["The learned potential PET-OMat, first guess at the structure, which DFT may not use (6 atoms): 8 s on 4 vCPUs (AMD EPYC).", "The learned potential PET-OMat, screening and relaxations of candidate slabs, 4 runs (at most 96 atoms): from 30 s (1 face) to 3.0 min (12 faces) on 16 vCPUs (AMD EPYC), summing to 4.6 min.", "r²SCAN relaxation in a fixed cell, 7 runs (spin-polarised, cell with vacuum): from 30 s (18 atoms, 64 k-points, 5 steps) to 8.1 min (36 atoms, 35 k-points, 9 steps) on 16 vCPUs, summing to 24 min.", "r²SCAN single point, 13 runs (spin-polarised): from 55 s (6 atoms, 2,508 k-points) to 5.4 min (36 atoms, 72 k-points, cell with vacuum) on 16 vCPUs, summing to 38 min.", "Together these used 18 vCPU-hours.", "These runs were for 7 cuts of its faces together."]}}